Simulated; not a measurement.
{"material": "V₅Si₃ on InP(110)", "family": "metallic compounds on III–V and II–VI semiconductors", "design": {"semiconductor": "InP", "face": "(110)", "contact": "V5Si3"}, "name": "V₅Si₃ on InP(110)", "semiconductor": "InP", "semiconductor_face": "(110)", "contact": "V5Si3", "contact_structure": "relaxed from COD 1539602", "contact_space_group": "I4/mcm", "spin": "none, so any magnetic order is left out", "terminating_element": null, "segregated_element": null, "method": "Periodic cells of alternating semiconductor and contact, each with two interfaces and its own orientation of the contact, which takes the strain. The learned potential PET-MAD chose each cell's endings and arrangement. Our DFT code then relaxed all but the semiconductor's middle in r²SCAN (PAW, 480 eV). A barrier joins r²SCAN's Fermi level to the bulk's HSE06 band edges through the electrostatic potential in that middle, with spin–orbit coupling in the valence edge. It and the interface energy are means of the cell's two interfaces. The interface energy is against the bulk semiconductor and the strained contact, whose strain energy is the learned potential's, at the chemical potentials given, and against the pure element for any added atoms. A relaxation has settled once its forces are under 0.12 eV/Å and the next step promises under 0.03 eV, or once they are under 0.35 eV/Å and two steps have gained under 0.03 eV.", "check_against_measurements": {"summary": "This method failed its comparison with measurements on such contacts. Against 47 published barriers of cleanly laid contacts on III–V crystals, nearly all pure metals and two on an antimony-covered face, it was 0.30 eV off (root mean square), and 0.19 eV too low on average. The difference between two contacts on one crystal was 0.22 eV off, which is worse than the 0.17 eV of predicting none, though the difference between two semiconductors under one metal did beat that. These compounds, the ordered alloys and interface energies are unchecked. So these values are this method's, and aren't known to be a real contact's.", "properties": {}}, "notes": ["every interface is clean and at 0 K; the search lets the outer 3 to 4 Å of each crystal mix, which for a reactive metal can take up most or all of the contact, as that may be only 11 Å thick", "the search is short and can miss the lowest arrangement, and the barriers have no image lowering or band bending", "the k-mesh is shifted to leave out the zone's centre, so states at a band's very edge aren't sampled; a negative barrier means that the Fermi level lies in the band, and its size is rough", "VASP supplied the band edges' small steps from the k-mesh to the true extrema, and the spin–orbit shift"], "caution": "Some of these results are doubtful; see the notes after them.", "electron_barrier_eV": 0.29, "hole_barrier_eV": 1.05, "hse06_band_gap_eV": 1.34, "interface_energy_J_per_m2": 1.19, "values_are": "means over the cells", "cells_without_a_result": 0, "barrier_standard_error_eV": 0.12, "barrier_standard_error_is": "from these cells' scatter", "chemical_potentials_against_the_elements_eV": {"In": -0.38, "P": -0.38, "V": -0.5, "Si": -0.83}, "cells": [{"contact_face": "(110)", "contact_strains_percent": [3.1, 2.6], "area_angstrom2": 98.6, "formula": "In44P49Si37V72", "electron_barrier_eV": 0.4, "hole_barrier_eV": 0.93, "interface_energy_J_per_m2": 1.12, "depth_of_the_deepest_atom_whose_bonding_differs_from_the_bulks_angstrom": 3.9, "k_mesh": [4, 2, 1], "largest_force_eV_per_angstrom": 0.059, "relaxation_settled": true, "thickest_mixed_layer_angstrom": 0.3, "contact_atoms": 109, "contact_atoms_over_3.6_angstrom_from_the_semiconductors": 66, "structure_from_the_learned_potential": {"lattice_angstrom": [[4.174, 5.904, 0.0], [-12.523, 5.904, 0.0], [-4.528, 3.297, 38.381]], "species": ["V", "Si", "V", "Si", "V", "Si", "Si", "Si", "Si", "V", "V", "V", "V", "V", "V", "V", "V", "V", "P", "P", "Si", "V", "V", "V", "V", "V", "V", "P", "P", "P", "P", "P", "In", "In", "P", "In", "In", "In", "In", "In", "P", "P", "P", "P", "In", "In", "In", "In", "In", "P", "P", "P", "P", "In", "In", "In", "In", "P", "P", "P", "P", "In", "In", "In", "In", "P", "P", "P", "P", "In", "In", "In", "In", "P", "P", "P", "P", "In", "In", "In", "In", "P", "P", "P", "P", "In", "In", "In", "In", "P", "P", "P", "P", "In", "In", "P", "In", "P", "In", "P", "P", "P", "P", "P", "In", "In", "In", "P", "In", "In", "In", "In", "In", "P", "P", "P", "P", "P", "V", "V", "V", "V", "V", "V", "Si", "Si", "V", "V", "V", "Si", "V", "V", "V", "Si", "Si", "Si", "Si", "Si", "Si", "V", "V", "V", "V", "V", "V", "Si", "Si", "Si", "V", "V", "V", "V", "V", "V", "Si", "Si", "Si", "V", "V", "V", "Si", "Si", "Si", "V", "V", "V", "V", "V", "V", "V", "V", "V", "Si", "Si", "Si", "V", "V", "V", "V", "V", "V", "Si", "Si", "Si", "Si", "Si", "Si", "V", "V", "V", "V", "V", "V", "Si", "Si", "Si", "V", "V", "V", "V", "V", "V"], "cartesian_positions_angstrom": [[-8.834, 6.844, -13.629], [-11.354, 6.496, -13.619], [-0.486, 6.752, -13.606], [-2.148, 1.209, -13.615], [-10.192, 8.764, -13.617], [-1.621, 4.457, -13.596], [-7.618, 9.106, -13.576], [-4.408, 8.5, -13.511], [-4.911, 5.129, -13.531], [0.898, 4.821, -13.57], [-6.049, 2.871, -13.495], [-7.435, 4.874, -13.411], [3.506, 5.212, -12.374], [-3.05, 6.344, -12.311], [-0.374, 2.461, -12.323], [-6.172, 7.192, -12.239], [-5.762, 10.412, -12.197], [-3.377, 3.177, -12.217], [-1.099, 7.643, -11.441], [-8.312, 6.34, -11.385], [1.58, 3.776, -11.412], [-8.49, 8.737, -11.361], [-10.697, 7.057, -11.338], [1.368, 6.486, -11.33], [-3.512, 8.646, -11.252], [-0.937, 4.944, -11.3], [-5.498, 4.568, -11.188], [-7.432, 10.818, -10.532], [-0.446, 0.817, -10.535], [-4.587, 6.696, -10.454], [-3.178, 4.826, -10.45], [-8.057, 4.655, -9.964], [-1.972, 2.703, -9.637], [-6.414, 8.416, -9.612], [0.629, 5.06, -9.531], [-5.778, 3.15, -8.884], [-9.822, 9.22, -8.899], [-4.307, 5.695, -7.517], [4.02, 5.723, -7.496], [-8.424, 5.852, -7.403], [-10.545, 7.289, -7.311], [-2.039, 1.619, -7.31], [-6.292, 7.35, -7.3], [-2.169, 7.249, -7.231], [0.061, 6.018, -7.205], [-6.262, 8.855, -5.218], [-6.262, 2.952, -5.218], [-10.436, 8.855, -5.218], [-2.087, 2.952, -5.218], [-8.349, 4.428, -5.218], [-4.174, 4.428, -5.218], [-8.349, 10.331, -5.218], [0.0, 4.428, -5.218], [-8.349, 5.904, -3.131], [-4.174, 5.904, -3.131], [-12.524, 5.904, -3.131], [0.0, 5.904, -3.131], [-6.262, 7.38, -3.131], [-2.087, 7.38, -3.131], [-10.436, 7.38, -3.131], [-2.087, 1.476, -3.131], [-6.262, 8.855, -1.044], [-6.262, 2.952, -1.044], [-10.436, 8.855, -1.044], [-2.087, 2.952, -1.044], [-8.349, 4.428, -1.044], [-4.174, 4.428, -1.044], [-8.349, 10.331, -1.044], [0.0, 4.428, -1.044], [-8.349, 5.904, 1.044], [-4.174, 5.904, 1.044], [-12.524, 5.904, 1.044], [0.0, 5.904, 1.044], [-6.262, 7.38, 1.044], [-2.087, 7.38, 1.044], [-10.436, 7.38, 1.044], [-2.087, 1.476, 1.044], [-6.262, 8.855, 3.131], [-6.262, 2.952, 3.131], [-10.436, 8.855, 3.131], [-2.087, 2.952, 3.131], [-8.349, 4.428, 3.131], [-4.174, 4.428, 3.131], [-8.349, 10.331, 3.131], [0.0, 4.428, 3.131], [-8.349, 5.904, 5.218], [-4.174, 5.904, 5.218], [-12.524, 5.904, 5.218], [0.0, 5.904, 5.218], [-6.262, 7.38, 5.218], [-2.087, 7.38, 5.218], [-10.436, 7.38, 5.218], [-2.087, 1.476, 5.218], [-2.061, 2.991, 7.238], [-6.297, 8.873, 7.269], [-4.218, 4.335, 7.275], [-10.418, 8.902, 7.3], [-8.379, 4.39, 7.297], [-2.159, 8.795, 7.332], [0.018, 4.503, 7.346], [-8.334, 10.396, 7.406], [-6.137, 7.215, 9.17], [-10.289, 7.361, 9.364], [-2.105, 1.683, 9.37], [-8.215, 5.802, 9.397], [-0.038, 0.233, 9.416], [-4.118, 5.602, 9.481], [-2.25, 7.369, 9.464], [-0.028, 6.007, 9.512], [-1.063, 3.602, 11.011], [-9.619, 8.608, 11.484], [-6.433, 8.166, 11.469], [-3.42, 8.316, 11.575], [-3.629, 4.093, 11.753], [-7.027, 5.032, 11.75], [3.501, 5.76, 11.934], [0.336, 6.464, 12.109], [-10.43, 6.177, 12.758], [-5.01, 5.63, 12.99], [-4.876, 2.532, 13.056], [-2.095, 1.72, 13.126], [-7.666, 10.016, 13.121], [1.807, 4.767, 13.152], [-8.095, 6.515, 13.206], [-0.173, 3.263, 13.726], [-2.763, 6.924, 13.802], [-7.18, 3.858, 13.975], [-5.291, 8.071, 13.996], [-2.631, 4.333, 14.024], [-9.5, 4.6, 14.057], [0.071, 0.573, 14.117], [-10.25, 8.141, 14.162], [-0.394, 5.934, 14.207], [-7.78, 8.177, 14.97], [-4.959, 4.176, 14.989], [-6.433, 6.108, 15.0], [-9.149, 10.17, 15.07], [-3.574, 2.226, 15.08], [1.953, 6.18, 15.141], [-4.062, 6.369, 15.895], [-1.198, 2.45, 15.937], [-1.799, 7.936, 15.916], [0.985, 3.98, 15.945], [-8.753, 5.991, 15.964], [-6.805, 10.296, 15.994], [-4.325, 9.144, 16.052], [-11.21, 7.103, 16.166], [-1.579, 5.157, 16.155], [-9.309, 8.523, 16.988], [0.364, 6.534, 17.023], [-6.538, 4.556, 16.952], [-6.244, 7.746, 16.947], [3.525, 5.797, 17.034], [-3.478, 3.811, 16.993], [-7.527, 9.782, 18.295], [-1.955, 1.917, 18.268], [-4.763, 5.856, 18.236], [-10.545, 6.142, 18.325], [-0.808, 4.178, 18.293], [-3.611, 8.117, 18.223], [-8.028, 6.472, 18.272], [1.708, 4.509, 18.282], [-5.269, 2.535, 18.254], [-5.005, 10.106, 18.245], [0.566, 2.242, 18.303], [-2.244, 6.179, 18.286], [-6.245, 7.746, 19.561], [3.5, 5.786, 19.603], [-3.456, 3.809, 19.559], [-9.337, 8.519, 19.596], [0.426, 6.55, 19.588], [-6.545, 4.572, 19.55], [-11.268, 7.153, 20.481], [-1.523, 5.194, 20.434], [-4.297, 9.089, 20.406], [-6.814, 10.28, 20.598], [-1.246, 2.434, 20.597], [-4.042, 6.347, 20.555], [-8.75, 5.962, 20.588], [0.994, 4.022, 20.605], [-1.783, 7.936, 20.568], [-7.791, 8.124, 21.54], [1.971, 6.174, 21.572], [-5.004, 4.196, 21.511], [-9.175, 10.1, 21.561], [-3.598, 2.233, 21.538], [-6.398, 6.162, 21.521], [0.142, 0.437, 22.552], [-2.643, 4.386, 22.472], [-5.448, 8.326, 22.476], [-10.123, 7.94, 22.537], [-0.382, 5.981, 22.497], [-7.369, 4.012, 22.461], [-9.91, 5.213, 22.664], [-0.062, 3.145, 22.68], [-2.933, 7.159, 22.616], [1.833, 4.582, 23.555], [-5.163, 2.624, 23.459], [-7.946, 6.537, 23.504], [-7.647, 9.69, 23.51], [-2.051, 1.873, 23.542], [-4.857, 5.768, 23.473]]}, "structure_relaxed_in_r2scan": {"lattice_angstrom": [[4.174, 5.904, 0.0], [-12.523, 5.904, 0.0], [-4.524, 3.308, 38.368]], "species": ["V", "Si", "V", "Si", "V", "Si", "Si", "Si", "Si", "V", "V", "V", "V", "V", "V", "V", "V", "V", "P", "P", "Si", "V", "V", "V", "V", "V", "V", "P", "P", "P", "P", "P", "In", "In", "P", "In", "In", "In", "In", "In", "P", "P", "P", "P", "In", "In", "In", "In", "In", "P", "P", "P", "P", "In", "In", "In", "In", "P", "P", "P", "P", "In", "In", "In", "In", "P", "P", "P", "P", "In", "In", "In", "In", "P", "P", "P", "P", "In", "In", "In", "In", "P", "P", "P", "P", "In", "In", "In", "In", "P", "P", "P", "P", "In", "In", "P", "In", "P", "In", "P", "P", "P", "P", "P", "In", "In", "In", "P", "In", "In", "In", "In", "In", "P", "P", "P", "P", "P", "V", "V", "V", "V", "V", "V", "Si", "Si", "V", "V", "V", "Si", "V", "V", "V", "Si", "Si", "Si", "Si", "Si", "Si", "V", "V", "V", "V", "V", "V", "Si", "Si", "Si", "V", "V", "V", "V", "V", "V", "Si", "Si", "Si", "V", "V", "V", "Si", "Si", "Si", "V", "V", "V", "V", "V", "V", "V", "V", "V", "Si", "Si", "Si", "V", "V", "V", "V", "V", "V", "Si", "Si", "Si", "Si", "Si", "Si", "V", "V", "V", "V", "V", "V", "Si", "Si", "Si", "V", "V", "V", "V", "V", "V"], "cartesian_positions_angstrom": [[-8.845, 6.837, -13.656], [-11.356, 6.496, -13.623], [-0.485, 6.75, -13.614], [-2.164, 1.223, -13.592], [-10.195, 8.764, -13.615], [-1.61, 4.45, -13.573], [-7.625, 9.072, -13.578], [-4.432, 8.484, -13.544], [-4.914, 5.122, -13.542], [0.898, 4.828, -13.571], [-6.074, 2.861, -13.545], [-7.437, 4.846, -13.452], [3.516, 5.179, -12.369], [-3.072, 6.334, -12.283], [-0.327, 2.465, -12.338], [-6.178, 7.163, -12.246], [-5.789, 10.388, -12.227], [-3.387, 3.172, -12.182], [-1.14, 7.69, -11.48], [-8.355, 6.302, -11.4], [1.592, 3.807, -11.386], [-8.52, 8.7, -11.38], [-10.716, 7.08, -11.37], [1.344, 6.51, -11.323], [-3.552, 8.676, -11.311], [-0.938, 5.02, -11.303], [-5.564, 4.543, -11.216], [-7.426, 10.817, -10.521], [-0.475, 0.778, -10.536], [-4.594, 6.724, -10.43], [-3.223, 4.868, -10.408], [-7.969, 4.675, -9.964], [-1.919, 2.754, -9.654], [-6.511, 8.389, -9.604], [0.613, 5.043, -9.54], [-5.78, 3.2, -8.831], [-9.73, 9.166, -8.879], [-4.315, 5.689, -7.538], [3.99, 5.702, -7.524], [-8.402, 5.876, -7.384], [-10.555, 7.278, -7.316], [-2.035, 1.654, -7.34], [-6.29, 7.369, -7.3], [-2.18, 7.249, -7.253], [0.07, 6.057, -7.191], [-6.262, 8.855, -5.218], [-6.262, 2.952, -5.218], [-10.436, 8.855, -5.218], [-2.087, 2.952, -5.218], [-8.349, 4.428, -5.218], [-4.174, 4.428, -5.218], [-8.349, 10.331, -5.218], [0.0, 4.428, -5.218], [-8.349, 5.904, -3.131], [-4.174, 5.904, -3.131], [-12.524, 5.904, -3.131], [0.0, 5.904, -3.131], [-6.262, 7.38, -3.131], [-2.087, 7.38, -3.131], [-10.436, 7.38, -3.131], [-2.087, 1.476, -3.131], [-6.262, 8.855, -1.044], [-6.262, 2.952, -1.044], [-10.436, 8.855, -1.044], [-2.087, 2.952, -1.044], [-8.349, 4.428, -1.044], [-4.174, 4.428, -1.044], [-8.349, 10.331, -1.044], [0.0, 4.428, -1.044], [-8.349, 5.904, 1.044], [-4.174, 5.904, 1.044], [-12.524, 5.904, 1.044], [0.0, 5.904, 1.044], [-6.262, 7.38, 1.044], [-2.087, 7.38, 1.044], [-10.436, 7.38, 1.044], [-2.087, 1.476, 1.044], [-6.262, 8.855, 3.131], [-6.262, 2.952, 3.131], [-10.436, 8.855, 3.131], [-2.087, 2.952, 3.131], [-8.349, 4.428, 3.131], [-4.174, 4.428, 3.131], [-8.349, 10.331, 3.131], [0.0, 4.428, 3.131], [-8.349, 5.904, 5.218], [-4.174, 5.904, 5.218], [-12.524, 5.904, 5.218], [0.0, 5.904, 5.218], [-6.262, 7.38, 5.218], [-2.087, 7.38, 5.218], [-10.436, 7.38, 5.218], [-2.087, 1.476, 5.218], [-2.042, 2.984, 7.247], [-6.292, 8.878, 7.268], [-4.209, 4.318, 7.238], [-10.404, 8.899, 7.305], [-8.367, 4.384, 7.277], [-2.153, 8.78, 7.344], [0.026, 4.504, 7.343], [-8.329, 10.41, 7.403], [-6.135, 7.217, 9.16], [-10.272, 7.401, 9.406], [-2.124, 1.678, 9.386], [-8.219, 5.814, 9.365], [-0.028, 0.269, 9.398], [-4.107, 5.631, 9.396], [-2.255, 7.388, 9.498], [-0.052, 5.971, 9.535], [-1.197, 3.649, 11.041], [-9.585, 8.686, 11.506], [-6.405, 8.134, 11.486], [-3.421, 8.337, 11.609], [-3.721, 4.203, 11.716], [-7.061, 5.078, 11.762], [3.523, 5.628, 11.865], [0.288, 6.468, 12.132], [-10.426, 6.156, 12.73], [-5.049, 5.646, 13.048], [-4.887, 2.576, 13.087], [-2.11, 1.672, 13.165], [-7.629, 9.968, 13.206], [1.832, 4.812, 13.216], [-8.114, 6.544, 13.242], [-0.142, 3.23, 13.728], [-2.753, 6.933, 13.852], [-7.154, 3.865, 13.99], [-5.297, 8.077, 14.033], [-2.644, 4.321, 14.005], [-9.493, 4.61, 14.069], [0.076, 0.543, 14.084], [-10.252, 8.139, 14.163], [-0.377, 5.934, 14.237], [-7.795, 8.162, 15.017], [-4.95, 4.179, 15.026], [-6.43, 6.112, 15.034], [-9.155, 10.163, 15.097], [-3.57, 2.229, 15.097], [1.968, 6.188, 15.187], [-4.083, 6.38, 15.92], [-1.202, 2.467, 15.958], [-1.781, 7.952, 15.943], [0.976, 3.969, 15.956], [-8.731, 5.966, 15.985], [-6.801, 10.278, 16.002], [-4.314, 9.152, 16.082], [-11.216, 7.088, 16.145], [-1.6, 5.16, 16.152], [-9.332, 8.515, 17.001], [0.346, 6.532, 17.019], [-6.536, 4.571, 16.975], [-6.222, 7.744, 16.965], [3.537, 5.781, 17.048], [-3.475, 3.808, 17.004], [-7.521, 9.774, 18.297], [-1.956, 1.919, 18.275], [-4.746, 5.856, 18.26], [-10.551, 6.147, 18.324], [-0.819, 4.184, 18.296], [-3.608, 8.124, 18.263], [-8.03, 6.483, 18.281], [1.696, 4.503, 18.287], [-5.268, 2.54, 18.272], [-5.002, 10.114, 18.279], [0.565, 2.232, 18.3], [-2.232, 6.183, 18.3], [-6.234, 7.739, 19.579], [3.502, 5.775, 19.607], [-3.448, 3.81, 19.576], [-9.34, 8.521, 19.597], [0.423, 6.558, 19.595], [-6.553, 4.588, 19.57], [-11.27, 7.15, 20.479], [-1.515, 5.193, 20.448], [-4.3, 9.104, 20.437], [-6.837, 10.281, 20.592], [-1.267, 2.428, 20.588], [-4.053, 6.354, 20.566], [-8.73, 5.972, 20.583], [1.007, 4.011, 20.595], [-1.777, 7.938, 20.571], [-7.79, 8.127, 21.542], [1.966, 6.168, 21.569], [-5.002, 4.199, 21.524], [-9.181, 10.094, 21.564], [-3.606, 2.228, 21.543], [-6.396, 6.168, 21.548], [0.143, 0.43, 22.53], [-2.634, 4.378, 22.477], [-5.454, 8.338, 22.492], [-10.124, 7.926, 22.528], [-0.378, 5.974, 22.5], [-7.368, 4.019, 22.484], [-9.887, 5.201, 22.63], [-0.074, 3.142, 22.644], [-2.936, 7.168, 22.608], [1.801, 4.572, 23.546], [-5.172, 2.61, 23.472], [-7.95, 6.554, 23.516], [-7.623, 9.703, 23.501], [-2.058, 1.886, 23.544], [-4.842, 5.771, 23.502]]}}, {"contact_face": "(101)", "contact_strains_percent": [4.3, -3.4], "area_angstrom2": 98.6, "formula": "In48P48Si36V62", "electron_barrier_eV": 0.17, "hole_barrier_eV": 1.17, "interface_energy_J_per_m2": 1.25, "rough_electron_barriers_at_the_semiconductors_upper_and_lower_faces_from_the_field_in_its_middle_eV": [0.03, 0.31], "k_mesh": [4, 2, 1], "largest_force_eV_per_angstrom": 0.072, "relaxation_settled": true, "thickest_mixed_layer_angstrom": 0.0, "contact_atoms": 98, "contact_atoms_over_3.6_angstrom_from_the_semiconductors": 62, "structure_from_the_learned_potential": {"lattice_angstrom": [[4.174, 5.904, 0.0], [-12.523, 5.904, 0.0], [0.219, -3.655, 37.78]], "species": ["Si", "Si", "V", "V", "V", "V", "Si", "Si", "V", "V", "Si", "V", "Si", "Si", "V", "V", "V", "Si", "V", "V", "V", "V", "P", "P", "P", "P", "In", "In", "In", "In", "P", "In", "In", "P", "In", "In", "P", "P", "In", "P", "P", "P", "In", "In", "In", "P", "In", "In", "In", "In", "P", "P", "P", "P", "In", "In", "In", "In", "P", "P", "P", "P", "In", "In", "In", "In", "P", "P", "P", "P", "In", "In", "In", "In", "P", "P", "P", "P", "In", "In", "In", "In", "P", "P", "P", "P", "In", "In", "In", "In", "P", "P", "P", "P", "In", "P", "In", "In", "In", "P", "P", "P", "P", "P", "In", "P", "In", "In", "P", "In", "In", "In", "P", "In", "In", "P", "P", "P", "V", "V", "V", "Si", "V", "Si", "V", "Si", "Si", "V", "V", "V", "Si", "Si", "V", "V", "V", "V", "Si", "Si", "V", "V", "Si", "Si", "V", "V", "V", "V", "Si", "Si", "V", "V", "V", "V", "Si", "Si", "V", "V", "V", "V", "Si", "Si", "V", "V", "Si", "Si", "V", "V", "V", "V", "Si", "Si", "V", "V", "Si", "Si", "V", "V", "V", "V", "Si", "Si", "V", "V", "V", "V", "Si", "Si", "V", "V", "V", "V", "Si", "Si", "V", "V"], "cartesian_positions_angstrom": [[1.671, 6.932, -15.346], [-4.425, 9.925, -15.316], [-10.376, 7.708, -15.118], [-4.177, 4.656, -15.057], [-6.228, 8.38, -14.504], [-0.171, 5.369, -14.45], [-6.059, 3.179, -14.262], [-12.091, 6.212, -14.074], [-0.68, 2.437, -13.828], [-6.841, 5.397, -13.835], [1.468, 3.747, -13.682], [-2.192, 6.697, -13.645], [-8.314, 7.332, -13.696], [-4.64, 6.673, -13.642], [-8.34, 9.74, -13.599], [-9.782, 5.335, -13.564], [-3.75, 2.208, -13.441], [-2.281, 4.24, -13.415], [2.36, 5.979, -13.108], [-3.948, 8.944, -12.953], [-4.625, 4.454, -12.452], [-10.315, 7.721, -12.434], [-6.266, 9.358, -12.341], [-1.664, 8.265, -11.922], [-1.978, 2.033, -11.831], [2.686, 4.064, -11.813], [-0.167, 5.705, -11.691], [-8.372, 5.722, -11.311], [-5.629, 6.776, -11.15], [-11.837, 5.92, -11.101], [-4.204, 4.57, -9.726], [-10.563, 8.601, -9.611], [-2.129, 3.068, -9.461], [-0.007, 4.488, -9.424], [-6.157, 2.961, -9.347], [-6.268, 8.813, -9.257], [-8.317, 4.34, -9.21], [-8.366, 10.227, -9.201], [-4.152, 5.838, -7.408], [-2.087, 1.538, -7.375], [-10.445, 7.416, -7.328], [-2.068, 7.344, -7.314], [0.039, 5.913, -7.306], [-0.002, 0.036, -7.254], [-8.374, 5.938, -7.237], [-6.237, 7.3, -7.215], [-6.262, 8.855, -5.218], [-6.262, 2.952, -5.218], [-10.436, 8.855, -5.218], [-2.087, 2.952, -5.218], [-8.349, 4.428, -5.218], [-4.174, 4.428, -5.218], [-8.349, 10.331, -5.218], [0.0, 4.428, -5.218], [-8.349, 5.904, -3.131], [-4.174, 5.904, -3.131], [-12.524, 5.904, -3.131], [0.0, 5.904, -3.131], [-6.262, 7.38, -3.131], [-2.087, 7.38, -3.131], [-10.436, 7.38, -3.131], [-2.087, 1.476, -3.131], [-6.262, 8.855, -1.044], [-6.262, 2.952, -1.044], [-10.436, 8.855, -1.044], [-2.087, 2.952, -1.044], [-8.349, 4.428, -1.044], [-4.174, 4.428, -1.044], [-8.349, 10.331, -1.044], [0.0, 4.428, -1.044], [-8.349, 5.904, 1.044], [-4.174, 5.904, 1.044], [-12.524, 5.904, 1.044], [0.0, 5.904, 1.044], [-6.262, 7.38, 1.044], [-2.087, 7.38, 1.044], [-10.436, 7.38, 1.044], [-2.087, 1.476, 1.044], [-6.262, 8.855, 3.131], [-6.262, 2.952, 3.131], [-10.436, 8.855, 3.131], [-2.087, 2.952, 3.131], [-8.349, 4.428, 3.131], [-4.174, 4.428, 3.131], [-8.349, 10.331, 3.131], [0.0, 4.428, 3.131], [-8.349, 5.904, 5.218], [-4.174, 5.904, 5.218], [-12.524, 5.904, 5.218], [0.0, 5.904, 5.218], [-6.262, 7.38, 5.218], [-2.087, 7.38, 5.218], [-10.436, 7.38, 5.218], [-2.087, 1.476, 5.218], [2.106, 3.057, 7.193], [-0.092, 4.313, 7.226], [-2.23, 2.924, 7.283], [-2.076, 8.827, 7.294], [-6.174, 8.867, 7.32], [-8.286, 10.347, 7.324], [-8.274, 4.468, 7.35], [-4.238, 4.471, 7.409], [-2.279, 1.244, 9.218], [-10.391, 7.482, 9.218], [-8.213, 6.158, 9.258], [-2.08, 7.196, 9.282], [0.016, 0.104, 9.332], [-0.114, 5.541, 9.423], [-6.128, 7.641, 9.569], [-4.25, 5.871, 9.607], [-2.253, 8.543, 11.361], [-2.86, 2.132, 11.5], [-0.525, 3.959, 11.49], [-10.078, 8.096, 11.648], [-5.413, 9.238, 11.766], [-8.453, 5.736, 11.812], [-8.304, 11.722, 11.871], [-4.055, 4.782, 12.089], [-6.298, 5.048, 12.908], [-0.034, 2.088, 12.954], [-1.954, 4.273, 13.38], [0.714, 4.478, 13.402], [-10.702, 5.767, 13.42], [-8.109, 9.692, 13.497], [-4.616, 2.843, 13.478], [-5.589, 7.268, 13.552], [-1.823, 6.698, 13.534], [-8.07, 7.242, 13.57], [2.891, 5.662, 13.805], [-3.36, 8.567, 13.842], [-2.194, 1.96, 14.133], [-8.338, 4.884, 14.224], [-10.24, 8.616, 14.299], [-3.974, 5.659, 14.34], [-6.108, 9.339, 14.854], [0.153, 6.358, 14.953], [0.527, 1.143, 15.244], [-5.812, 4.096, 15.248], [-0.439, 3.364, 15.504], [-6.711, 6.293, 15.672], [1.725, 4.654, 15.693], [-4.564, 7.631, 15.725], [-9.748, 6.18, 15.653], [-3.54, 3.235, 15.641], [-8.219, 10.621, 15.845], [-1.988, 7.657, 15.884], [-1.951, 5.2, 15.942], [-8.201, 8.171, 16.013], [-7.996, 4.037, 16.528], [-1.723, 1.082, 16.461], [-4.167, 5.616, 17.083], [-10.444, 8.559, 17.071], [0.201, 7.447, 17.437], [-6.076, 10.393, 17.446], [0.216, 4.995, 17.65], [-6.05, 7.956, 17.698], [-2.454, 3.518, 17.745], [-8.719, 6.462, 17.781], [-3.517, 7.926, 17.832], [2.748, 4.97, 17.808], [-5.478, 3.406, 17.853], [-11.748, 6.337, 17.862], [-6.444, 5.588, 18.194], [-0.191, 2.626, 18.12], [-1.833, 6.279, 18.506], [-8.113, 9.221, 18.538], [-8.232, 4.058, 19.182], [-1.964, 1.112, 19.134], [-3.617, 4.762, 19.496], [-9.903, 7.706, 19.516], [-4.592, 6.947, 19.83], [1.654, 3.979, 19.83], [-2.37, 8.307, 19.856], [-8.686, 11.236, 19.881], [-7.623, 6.839, 19.928], [-1.349, 3.875, 19.886], [-10.314, 5.35, 20.006], [-4.02, 2.395, 19.983], [-6.111, 8.804, 20.228], [0.179, 5.844, 20.219], [-5.88, 4.713, 20.583], [0.349, 1.752, 20.579], [-2.057, 6.298, 21.189], [-8.357, 9.241, 21.286], [-1.888, 2.17, 21.629], [-8.073, 5.157, 21.71], [2.317, 5.629, 21.896], [-3.903, 8.587, 21.785], [-0.335, 4.143, 22.006], [-6.509, 7.137, 22.031], [-1.34, 8.609, 21.969], [-7.66, 11.573, 21.971], [-3.36, 4.046, 22.033], [-9.627, 6.989, 22.061]]}, "structure_relaxed_in_r2scan": {"lattice_angstrom": [[4.174, 5.904, 0.0], [-12.523, 5.904, 0.0], [0.168, -3.705, 37.776]], "species": ["Si", "Si", "V", "V", "V", "V", "Si", "Si", "V", "V", "Si", "V", "Si", "Si", "V", "V", "V", "Si", "V", "V", "V", "V", "P", "P", "P", "P", "In", "In", "In", "In", "P", "In", "In", "P", "In", "In", "P", "P", "In", "P", "P", "P", "In", "In", "In", "P", "In", "In", "In", "In", "P", "P", "P", "P", "In", "In", "In", "In", "P", "P", "P", "P", "In", "In", "In", "In", "P", "P", "P", "P", "In", "In", "In", "In", "P", "P", "P", "P", "In", "In", "In", "In", "P", "P", "P", "P", "In", "In", "In", "In", "P", "P", "P", "P", "In", "P", "In", "In", "In", "P", "P", "P", "P", "P", "In", "P", "In", "In", "P", "In", "In", "In", "P", "In", "In", "P", "P", "P", "V", "V", "V", "Si", "V", "Si", "V", "Si", "Si", "V", "V", "V", "Si", "Si", "V", "V", "V", "V", "Si", "Si", "V", "V", "Si", "Si", "V", "V", "V", "V", "Si", "Si", "V", "V", "V", "V", "Si", "Si", "V", "V", "V", "V", "Si", "Si", "V", "V", "Si", "Si", "V", "V", "V", "V", "Si", "Si", "V", "V", "Si", "Si", "V", "V", "V", "V", "Si", "Si", "V", "V", "V", "V", "Si", "Si", "V", "V", "V", "V", "Si", "Si", "V", "V"], "cartesian_positions_angstrom": [[1.725, 6.939, -15.413], [-4.421, 9.894, -15.383], [-10.356, 7.702, -15.083], [-4.137, 4.657, -15.048], [-6.203, 8.371, -14.461], [-0.107, 5.407, -14.489], [-6.029, 3.178, -14.279], [-12.081, 6.175, -14.124], [-0.613, 2.416, -13.832], [-6.854, 5.371, -13.839], [1.486, 3.753, -13.653], [-2.178, 6.663, -13.667], [-8.299, 7.304, -13.678], [-4.637, 6.645, -13.603], [-8.331, 9.714, -13.6], [-9.742, 5.315, -13.592], [-3.778, 2.168, -13.472], [-2.225, 4.19, -13.4], [2.376, 6.003, -13.109], [-3.933, 8.94, -12.982], [-4.558, 4.408, -12.454], [-10.298, 7.735, -12.422], [-6.223, 9.408, -12.322], [-1.664, 8.251, -11.898], [-1.93, 2.125, -11.876], [2.714, 4.089, -11.81], [-0.159, 5.741, -11.717], [-8.482, 5.881, -11.211], [-5.687, 6.664, -11.127], [-11.842, 5.968, -11.103], [-4.252, 4.592, -9.716], [-10.56, 8.638, -9.603], [-2.136, 3.11, -9.474], [-0.02, 4.531, -9.468], [-6.182, 2.941, -9.348], [-6.297, 8.782, -9.263], [-8.354, 4.302, -9.241], [-8.366, 10.244, -9.223], [-4.178, 5.851, -7.402], [-2.096, 1.551, -7.386], [-10.458, 7.407, -7.322], [-2.088, 7.341, -7.292], [0.026, 5.921, -7.321], [-0.012, 0.031, -7.265], [-8.394, 5.9, -7.272], [-6.274, 7.291, -7.199], [-6.262, 8.855, -5.218], [-6.262, 2.952, -5.218], [-10.436, 8.855, -5.218], [-2.087, 2.952, -5.218], [-8.349, 4.428, -5.218], [-4.174, 4.428, -5.218], [-8.349, 10.331, -5.218], [0.0, 4.428, -5.218], [-8.349, 5.904, -3.131], [-4.174, 5.904, -3.131], [-12.524, 5.904, -3.131], [0.0, 5.904, -3.131], [-6.262, 7.38, -3.131], [-2.087, 7.38, -3.131], [-10.436, 7.38, -3.131], [-2.087, 1.476, -3.131], [-6.262, 8.855, -1.044], [-6.262, 2.952, -1.044], [-10.436, 8.855, -1.044], [-2.087, 2.952, -1.044], [-8.349, 4.428, -1.044], [-4.174, 4.428, -1.044], [-8.349, 10.331, -1.044], [0.0, 4.428, -1.044], [-8.349, 5.904, 1.044], [-4.174, 5.904, 1.044], [-12.524, 5.904, 1.044], [0.0, 5.904, 1.044], [-6.262, 7.38, 1.044], [-2.087, 7.38, 1.044], [-10.436, 7.38, 1.044], [-2.087, 1.476, 1.044], [-6.262, 8.855, 3.131], [-6.262, 2.952, 3.131], [-10.436, 8.855, 3.131], [-2.087, 2.952, 3.131], [-8.349, 4.428, 3.131], [-4.174, 4.428, 3.131], [-8.349, 10.331, 3.131], [0.0, 4.428, 3.131], [-8.349, 5.904, 5.218], [-4.174, 5.904, 5.218], [-12.524, 5.904, 5.218], [0.0, 5.904, 5.218], [-6.262, 7.38, 5.218], [-2.087, 7.38, 5.218], [-10.436, 7.38, 5.218], [-2.087, 1.476, 5.218], [2.098, 3.082, 7.191], [-0.103, 4.327, 7.216], [-2.23, 2.912, 7.306], [-2.077, 8.84, 7.299], [-6.161, 8.876, 7.319], [-8.278, 10.351, 7.312], [-8.273, 4.501, 7.349], [-4.231, 4.483, 7.424], [-2.249, 1.248, 9.25], [-10.412, 7.548, 9.246], [-8.222, 6.249, 9.228], [-2.075, 7.213, 9.284], [0.046, 0.106, 9.333], [-0.099, 5.552, 9.42], [-6.108, 7.699, 9.577], [-4.249, 5.901, 9.632], [-2.216, 8.554, 11.367], [-2.948, 2.092, 11.502], [-0.49, 3.945, 11.478], [-10.06, 8.108, 11.677], [-5.378, 9.232, 11.763], [-8.406, 5.697, 11.72], [-8.33, 11.696, 11.885], [-4.053, 4.786, 12.087], [-6.327, 5.064, 12.971], [-0.052, 2.058, 13.015], [-1.949, 4.27, 13.384], [0.72, 4.493, 13.364], [-10.732, 5.842, 13.457], [-8.09, 9.721, 13.458], [-4.65, 2.881, 13.473], [-5.573, 7.293, 13.541], [-1.776, 6.697, 13.558], [-8.072, 7.214, 13.538], [2.878, 5.687, 13.816], [-3.302, 8.59, 13.872], [-2.249, 1.964, 14.122], [-8.37, 4.884, 14.248], [-10.242, 8.599, 14.331], [-3.948, 5.663, 14.338], [-6.113, 9.325, 14.931], [0.172, 6.355, 15.021], [0.528, 1.159, 15.342], [-5.762, 4.119, 15.33], [-0.448, 3.374, 15.446], [-6.707, 6.315, 15.625], [1.729, 4.638, 15.689], [-4.559, 7.622, 15.712], [-9.754, 6.19, 15.664], [-3.515, 3.23, 15.674], [-8.216, 10.611, 15.843], [-1.998, 7.662, 15.885], [-1.95, 5.195, 15.99], [-8.197, 8.156, 16.023], [-8.003, 4.016, 16.528], [-1.762, 1.065, 16.457], [-4.169, 5.613, 17.061], [-10.429, 8.558, 17.053], [0.191, 7.436, 17.455], [-6.076, 10.384, 17.45], [0.214, 4.973, 17.646], [-6.05, 7.942, 17.688], [-2.45, 3.501, 17.766], [-8.713, 6.453, 17.795], [-3.518, 7.913, 17.832], [2.758, 4.961, 17.802], [-5.462, 3.38, 17.899], [-11.724, 6.309, 17.899], [-6.44, 5.562, 18.163], [-0.181, 2.587, 18.085], [-1.855, 6.247, 18.52], [-8.121, 9.202, 18.556], [-8.224, 4.04, 19.176], [-1.968, 1.089, 19.125], [-3.631, 4.732, 19.535], [-9.909, 7.69, 19.55], [-4.619, 6.917, 19.807], [1.632, 3.96, 19.784], [-2.387, 8.275, 19.865], [-8.701, 11.217, 19.886], [-7.63, 6.799, 19.911], [-1.356, 3.832, 19.869], [-10.318, 5.315, 19.996], [-4.039, 2.351, 19.996], [-6.11, 8.768, 20.234], [0.173, 5.805, 20.227], [-5.89, 4.675, 20.62], [0.342, 1.72, 20.608], [-2.057, 6.268, 21.182], [-8.349, 9.21, 21.254], [-1.902, 2.125, 21.601], [-8.101, 5.101, 21.69], [2.3, 5.592, 21.889], [-3.929, 8.52, 21.776], [-0.355, 4.086, 21.992], [-6.53, 7.078, 22.011], [-1.364, 8.56, 21.994], [-7.652, 11.531, 21.972], [-3.363, 3.953, 22.091], [-9.606, 6.943, 22.116]]}}], "notes_on_the_results": {"notes": ["in cell 1 the two interfaces together are rich in the semiconductor's anions, as the search could choose among a face's endings and add atoms; a real contact with fewer to draw on could have another barrier", "the chemical potentials given are in the middle of the range that the two crystals allow; the search could add or remove atoms at those, as if from a reservoir, and the interface energy includes what that gained; had the two crystals been their only source, with pure elements left over, the same cells would give about 1.5 J/m², or less if those elements reacted in turn", "at electron barriers under 0.09 eV the Fermi level is inside r²SCAN's own conduction band, whose electrons may hold the barrier up"]}, "run_times": ["structure search with the learned potential PET-MAD, 2 runs (194 to 202 atoms): 1,125 to 1,480 s each on 16 vCPUs (AMD EPYC).", "r²SCAN relaxation in our DFT code, 2 runs (194 to 202 atoms): 311 to 723 s each on 16 vCPUs (AMD EPYC, Intel Xeon).", "r²SCAN single point in our DFT code (202 atoms): 355 s on 60 vCPUs (AMD EPYC).", "r²SCAN single point in our DFT code (194 atoms): 228 s on 16 vCPUs (Intel Xeon)."]}